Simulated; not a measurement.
{"formula": "CH4N5Cl", "space_group": "Cc", "property": "effective masses", "method": {"name": "r²SCAN+rVV10 without spin–orbit coupling or phonons, as the bare bands' conductivity masses, averaged over each edge's carriers at 300 K", "program": "The DFT code and BoltzTraP2 26.3.1"}, "notes": ["A carrier's mass is the harmonic mean over directions.", "The distance to the next band is the least at one k-point, among the states within 0.1 eV of the edge.", "A density-of-states mass gives the effective density of states at 300 K, and can lie under the conductivity mass where a band isn't parabolic.", "Values are capped at 50 mₑ. A heavier mass is only rough, and the interpolation's noise can make it far too light.", "Coordinates of k are in the reciprocal axes of the conventional cell.", "The remaining notes are on the crystal's structure and ground state.", "In a crystal of molecules, the gap in r²SCAN+rVV10 was typically 35 to 45% narrower than by G₀W₀ in our tests."], "caution": "Some of these results are doubtful; see the notes after them.", "structure": {"cell": {"a": 4.906, "b": 10.819, "c": 9.474, "beta": 95.76}, "sites": [["C", "4a", 0, 0.0547, 0], ["H", "4a", 0.1629, 0.2233, 0.0303], ["H", "4a", 0.2023, 0.4946, 0.1189], ["H", "4a", 0.2807, 0.1418, 0.8875], ["H", "4a", 0.2975, 0.3473, 0.6361], ["N", "4a", 0.1755, 0.1426, 0.9758], ["N", "4a", 0.2057, 0.086, 0.3745], ["N", "4a", 0.3139, 0.4314, 0.5893], ["N", "4a", 0.3756, 0.1256, 0.3177], ["N", "4a", 0.4979, 0.4408, 0.9331], ["Cl", "4a", 0.4713, 0.156, 0.6944]], "relaxed_in": "r²SCAN+rVV10", "starting_structure": "a measured one from the Crystallography Open Database"}, "values": {"electron_mass_mₑ": 3.8, "electron_masses_by_direction_mₑ": {"at 2° from a": 1.3, "at 2° from the normal to the ab plane": 42, "along b": "over 50"}, "electron_density_of_states_mass_mₑ": 10, "effective_density_of_conduction_states_at_300_K_per_cm3": 8.5e+20, "conduction_bottom_at": "near k = (0.49, 0.05, −0.13)", "distance_to_the_next_conduction_band_eV": 0.0, "hole_mass_mₑ": 12, "hole_masses_by_direction_mₑ": {"normal to the bc plane": 9.8, "along b": 12, "along c": 16}, "hole_density_of_states_mass_mₑ": 8.0, "effective_density_of_valence_states_at_300_K_per_cm3": 5.7e+20, "valence_top_at": "Γ", "distance_to_the_next_valence_band_eV": 0.0}, "ground_state": {"method": "r²SCAN+rVV10", "program": "dft", "energy_above_hull_meV_per_atom": 262, "magnetic_order": "none"}, "notes_on_the_results": {"notes": ["Electrons, whose edge lies at a point near k = (0.49, 0.05, −0.13): 1.32 mₑ at 2° from a, 42.3 at 2° from the normal to the ab plane and 170 along b, with a harmonic mean of 3.82. Their density-of-states mass, with all bands and valleys, is 10.5 mₑ. At the edge's own wavevector, the next band lies 0.06 eV higher. Among the states within 0.1 eV of the edge, that vertical distance falls to zero.", "HSE06 puts the conduction bottom at zone-boundary point k = (0.5, 0.5, 0), so the electrons' masses may differ from these.", "The remaining notes are on the crystal's structure and ground state.", "Its volume ends 6% smaller than in the measured structure from which it began. The calculation leaves out thermal and zero-point expansion."], "on_the_method": {"known_error": "We have no test on crystals of molecules or on bands as narrow as its electrons' and holes', whose masses depend strongly on the functional, and whose real carriers often hop as small polarons."}}, "run_times": {"this_property": ["r²SCAN+rVV10 single point with band energies, 5 runs (22 atoms, 40 k-points): from 9 s (bands at 72 k-points) to 21 s (bands at 320 k-points) on 16 vCPUs (AMD EPYC), summing to 70 s.", "r²SCAN+rVV10 single point with band energies (22 atoms, 40 k-points, bands at 1 k-point): 10 s on 4 vCPUs (AMD EPYC).", "BoltzTraP2, band interpolation and Boltzmann transport (22 atoms, 10 bands, 438 irreducible k-points): 9 s on 4 vCPUs (AMD EPYC).", "Together these used 20 vCPU-minutes."]}}